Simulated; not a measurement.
{"formula": "BaLa2P", "space_group": "R3m", "property": "electric field gradients and quadrupole couplings", "method": {"name": "r²SCAN+rVV10", "program": "dft", "known_error": "These runs use the DFT code's usual PAW data, as the ground state did."}, "notes": ["The gradients are for atoms at rest. Vzz is the tensor's principal value of largest size. A coupling is the size of eQVzz/h, for the isotope's tabulated quadrupole moment Q (Stone, IAEA, INDC(NDS)-0833, 2021). A site's number counts its element's sites in the structure's order.", "The gradients are those of the magnetic state, whose order, uneven filling of the orbitals or slight distortion can give a site a gradient or an asymmetry that the structure's symmetry forbids. Where it makes a site's atoms differ, the largest is given. An NQR line leaves out the hyperfine field of that order, which would split it."], "caution": "Some of these results are doubtful; see the notes after them.", "structure": {"cell": {"a": 4.208, "c": 31.163}, "sites": [["Ba", "3a", 0, 0, 0], ["La", "3a", 0, 0, 0.2185], ["La", "3a", 0, 0, 0.4476], ["P", "3a", 0, 0, 0.8336]], "relaxed_in": "r²SCAN+rVV10", "starting_structure": "a calculated one from the Alexandria database"}, "values": {"sites": {"Ba": {"Vzz_1e21_V_per_m2": -2.79, "asymmetry": 0.0, "isotope": "137Ba", "quadrupole_coupling_size_MHz": 15.9, "highest_NQR_line_MHz": 7.97}, "La1": {"Vzz_1e21_V_per_m2": 2.12, "asymmetry": 0.0, "Vzz_axis": "along c", "isotope": "139La", "quadrupole_coupling_size_MHz": 10.6, "highest_NQR_line_MHz": 2.26}, "La2": {"Vzz_1e21_V_per_m2": 3.08, "asymmetry": 0.0, "Vzz_axis": "along c", "isotope": "139La", "quadrupole_coupling_size_MHz": 15.4, "highest_NQR_line_MHz": 3.29}, "P": {"Vzz_1e21_V_per_m2": 0.62, "asymmetry": 0.0}}}, "ground_state": {"method": "r²SCAN+rVV10", "program": "dft", "energy_above_hull_meV_per_atom": 85, "magnetic_order": "antiferromagnetic"}, "notes_on_the_results": {"notes": ["At Ba and P, a coarser mesh of k-points may change the gradient by up to a quarter, or by 0.04 × 10²¹ V/m² where it is small.", "The remaining notes are on the crystal's structure and ground state.", "Only some starts reach its moments, and DFT often gives such a metal moments that the real one lacks, so this one's may not be real."]}, "run_times": {"this_property": ["r²SCAN+rVV10 single point with electric field gradients (8 atoms, 1,323 k-points, spin-polarised): 3.2 min on 16 vCPUs (Intel Xeon).", "r²SCAN+rVV10 single point with electric field gradients on a coarser k-mesh as a check (8 atoms, 625 k-points, spin-polarised): 6.5 min on 4 vCPUs (Intel Xeon).", "Together these used 77 vCPU-minutes."]}}